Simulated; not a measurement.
{"formula": "SrMnSeO6", "space_group": "P312", "property": "band gap", "method": {"name": "HSE06, without phonons or spin–orbit coupling", "program": "dft", "known_error": "In our tests on 44 magnetic insulators of 3d metals, HSE06 missed the measured gap, mostly an edge of absorption, by 0.7 eV on average, and was usually too wide."}, "notes": ["Whether the gap is direct is judged in the zone of the magnetic cell, which is twice as large as the crystal's primitive cell and folds its bands.", "Excitations within a partly filled d shell can absorb light far below this gap.", "The remaining notes are on the crystal's structure and ground state.", "r²SCAN+U can choose the wrong magnetic order, or give one to a crystal that really has none."], "structure": {"cell": {"a": 4.91, "c": 5.411}, "sites": [["Sr", "1a", 0, 0, 0], ["Mn", "1d", "1/3", "2/3", 0.5], ["Se", "1f", "2/3", "1/3", 0.5], ["O", "6l", 0.3873, 0.0145, 0.6902]], "relaxed_in": "r²SCAN+U (U = 1.7 eV on Mn)", "starting_structure": "a calculated one, made by putting other elements into a structure from the Materials Project or the Crystallography Open Database and relaxing it with the learned potential PET-OMat"}, "values": {"band_gap_eV": 4.07, "gap_type": "indirect", "least_direct_gap_eV": 4.11, "sizes_of_the_largest_moments_within_atomic_spheres_μB": {"Mn": 2.6}}, "ground_state": {"method": "r²SCAN+U", "program": "dft", "energy_above_hull_meV_per_atom": 81, "band_gap_eV": 2.91, "magnetic_order": "antiferromagnetic"}, "run_times": {"this_property": ["HSE06 single point with band energies (18 atoms, 45 k-points, bands at 8 k-points, spin-polarised): 66 s on 16 vCPUs (AMD EPYC)."]}}